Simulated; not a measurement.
{"material": "amorphous P₀.₅Si₀.₅O₁.₃₇N₀.₅₉ on GaN", "family": "amorphous insulators on GaN and silicon carbide", "design": {"channel": "GaN", "host": "P", "guest": "Si", "share": 0.5, "nitrogen": 0.3}, "what": "one cell of amorphous P₀.₅Si₀.₅O₁.₃₇N₀.₅₉", "formula": "N24O54P20Si20", "method": "Quenched from the melt with the learned potential PET-MAD, which also gave the vibrations, and relaxed with its cell in r²SCAN (our DFT code). The gap with vibrations is from one snapshot, so its difference from the gap at rest is noisy. A gap is at Γ. It passes over one filled level for every 20 anions, and up to as many empty ones that are spread over fewer than ten atoms. The optical permittivity is from r²SCAN in VASP.", "check_against_measurements": {"summary": "Barriers for holes were compared with 18 photoemission values from three groups, mostly of simple oxides on GaN. A change of insulator within one group's values was 0.63 eV off, against 1.03 eV for predicting no change, but among the metal oxides alone it was hardly better than predicting no change. Barriers for electrons failed the same check (1.6 eV off, no better than no change), and oxynitrides, the interface's own dipole and the other properties are unchecked.", "properties": {"barrier for holes": {"bar": "missed, with an error in a change of 0.63 eV, where 0.5 was allowed and predicting no change gives 1.03", "least_change_taken_as_resolved": "0.65 eV"}}, "failed": {"barrier for electrons": "an error in a change of 1.63 eV, against a bar of 0.50 and 1.60 for predicting no change"}}, "known_limit": "Against 12 measured cases on GaN and SiC, ten of this method's conduction edges were within about 0.8 eV, as often high as low. MgO's was about 3 eV too low, and that of an oxide of Al and Ti 1.5 eV too high. So a change in the barrier for electrons between insulators was no better than predicting none.", "caveats": ["By our own rule, a cell is partly crystallised if its cations' strongest Bragg peak is over half a perfect crystal's. Glassy ones have 0.15 to 0.4 of it, and some lie between.", "The hybrid's gaps of these glasses can miss those of real films by about 2 eV either way. Silica's is 9.9 eV against a measured 8.9 (Afanas'ev and Stesmans, 2000), and MgO's barriers on GaN are 2.3 eV for holes and 0.1 for electrons, against a measured 1.2 and 2.8 (Supardan and colleagues, 2019)."], "quench_ps": 13.8, "partly_crystallised": false, "density_g_cm3": 2.256, "optical_permittivity_zz": 2.466, "gap_ev": {"r2scan": 4.276, "hse06": 5.305, "dielectric_dependent_pbe0": 7.537, "dielectric_dependent_pbe0_with_vibrations": 7.542}, "cations": {"P": {"anions_around": 3.85, "median_bond_angstrom": 1.576}, "Si": {"anions_around": 4.0, "median_bond_angstrom": 1.64}}, "largest_force_left_ev_angstrom": 0.04, "structure_from_learned_potential": {"lattice_angstrom": [[12.023, 0.0, 0.0], [0.0, 12.023, 0.0], [0.0, 0.0, 12.023]], "sites_fractional": [["O", 0.4786, 0.5185, 0.4355], ["Si", 0.6391, 0.8036, 0.4693], ["O", 0.1062, 0.1664, 0.3958], ["O", 0.9244, 0.0241, 0.0606], ["O", 0.2125, 0.0878, 0.628], ["N", 0.0959, 0.2814, 0.9213], ["P", 0.0128, 0.2286, 0.8224], ["P", 0.2397, 0.2525, 0.9312], ["O", 0.9191, 0.3695, 0.2724], ["O", 0.4881, 0.533, 0.6379], ["O", 0.2712, 0.7582, 0.8239], ["Si", 0.7124, 0.5928, 0.1712], ["P", 0.0019, 0.7879, 0.9897], ["O", 0.1191, 0.0385, 0.1586], ["P", 0.7883, 0.6709, 0.6091], ["P", 0.7699, 0.2104, 0.9387], ["P", 0.8001, 0.9784, 0.7206], ["P", 0.9214, 0.7071, 0.4183], ["P", 0.0666, 0.4026, 0.6788], ["O", 0.8882, 0.7124, 0.6815], ["N", 0.7099, 0.5348, 0.0424], ["O", 0.321, 0.6511, 0.6476], ["P", 0.2213, 0.3841, 0.4839], ["O", 0.9105, 0.2431, 0.4372], ["P", 0.4642, 0.4985, 0.7664], ["O", 0.6933, 0.6945, 0.8872], ["O", 0.6217, 0.543, 0.2558], ["Si", 0.9974, 0.0902, 0.1526], ["Si", 0.794, 0.9898, 0.056], ["O", 0.4909, 0.9804, 0.3192], ["N", 0.1096, 0.8206, 0.9309], ["O", 0.0555, 0.5138, 0.2062], ["O", 0.6628, 0.0942, 0.2662], ["O", 0.7048, 0.7284, 0.1753], ["Si", 0.7956, 0.4282, 0.0022], ["P", 0.166, 0.8361, 0.8082], ["N", 0.2664, 0.1898, 0.821], ["N", 0.7309, 0.0184, 0.6174], ["N", 0.428, 0.6112, 0.8314], ["O", 0.822, 0.0571, 0.8129], ["Si", 0.5334, 0.5973, 0.3444], ["Si", 0.9767, 0.8133, 0.6494], ["N", 0.5548, 0.882, 0.5426], ["O", 0.138, 0.3455, 0.5763], ["O", 0.6763, 0.8913, 0.3585], ["N", 0.4783, 0.2435, 0.133], ["N", 0.5124, 0.2518, 0.0493], ["N", 0.2288, 0.6362, 0.2986], ["O", 0.7353, 0.1058, 0.0074], ["P", 0.6044, 0.0077, 0.5899], ["O", 0.743, 0.8667, 0.7683], ["O", 0.1333, 0.469, 0.7543], ["O", 0.1353, 0.9293, 0.5082], ["O", 0.2441, 0.1975, 0.2463], ["O", 0.777, 0.9352, 0.1784], ["O", 0.7413, 0.3669, 0.3978], ["N", 0.5936, 0.4787, 0.8244], ["O", 0.7427, 0.7806, 0.5539], ["Si", 0.7702, 0.8036, 0.8836], ["Si", 0.7622, 0.8255, 0.2525], ["O", 0.8444, 0.5522, 0.2097], ["O", 0.0483, 0.8975, 0.3164], ["Si", 0.3956, 0.5702, 0.5417], ["N", 0.7857, 0.46, 0.8646], ["O", 0.0565, 0.1108, 0.791], ["P", 0.3294, 0.709, 0.3383], ["O", 0.1437, 0.4378, 0.3913], ["O", 0.3327, 0.0152, 0.1837], ["N", 0.317, 0.8365, 0.3272], ["O", 0.4039, 0.3932, 0.7691], ["N", 0.8455, 0.6177, 0.4974], ["N", 0.9755, 0.8049, 0.5015], ["O", 0.696, 0.249, 0.8427], ["O", 0.0124, 0.2221, 0.1237], ["N", 0.8592, 0.7617, 0.3217], ["P", 0.9387, 0.4676, 0.1882], ["Si", 0.9755, 0.1329, 0.3909], ["Si", 0.2474, 0.0, 0.5335], ["Si", 0.4503, 0.9035, 0.64], ["N", 0.0104, 0.6024, 0.3989], ["O", 0.9585, 0.021, 0.4654], ["P", 0.0318, 0.9127, 0.4354], ["Si", 0.1248, 0.5591, 0.3235], ["O", 0.9023, 0.7706, 0.8994], ["P", 0.6057, 0.0253, 0.3466], ["O", 0.2443, 0.153, 0.0262], ["P", 0.8618, 0.3588, 0.3988], ["O", 0.2899, 0.3509, 0.9814], ["N", 0.506, 0.0292, 0.6728], ["O", 0.4458, 0.8018, 0.7299], ["P", 0.2358, 0.1791, 0.3739], ["Si", 0.6823, 0.5621, 0.9002], ["O", 0.9855, 0.4802, 0.6062], ["P", 0.697, 0.3917, 0.775], ["O", 0.4387, 0.6638, 0.2724], ["N", 0.9052, 0.2316, 0.9182], ["O", 0.3307, 0.9085, 0.5804], ["O", 0.293, 0.476, 0.5308], ["O", 0.2133, 0.9583, 0.8069], ["O", 0.3633, 0.6831, 0.4634], ["O", 0.6081, 0.6921, 0.4085], ["Si", 0.2379, 0.1011, 0.1462], ["O", 0.9151, 0.9313, 0.6775], ["O", 0.7511, 0.302, 0.0322], ["O", 0.7457, 0.8915, 0.9808], ["Si", 0.3529, 0.963, 0.3071], ["N", 0.2914, 0.0579, 0.4065], ["Si", 0.196, 0.0902, 0.7634], ["P", 0.3677, 0.6976, 0.7563], ["N", 0.9294, 0.4213, 0.0617], ["N", 0.989, 0.3031, 0.7194], ["O", 0.7119, 0.5995, 0.6697], ["Si", 0.9389, 0.5094, 0.4856], ["O", 0.9324, 0.101, 0.2694], ["N", 0.2841, 0.2797, 0.4393], ["N", 0.0976, 0.8008, 0.7068], ["O", 0.6052, 0.073, 0.4664], ["Si", 0.9936, 0.2962, 0.016]]}, "structure_after_r2scan": {"lattice_angstrom": [[12.381, 0.132, -0.114], [0.132, 11.64, -0.099], [-0.114, -0.099, 12.164]], "sites_fractional": [["O", 0.483, 0.5107, 0.4349], ["Si", 0.6313, 0.8044, 0.4699], ["O", 0.1048, 0.1824, 0.3923], ["O", 0.9279, 0.0052, 0.0733], ["O", 0.2061, 0.0876, 0.6239], ["N", 0.096, 0.2819, 0.9253], ["P", 0.0195, 0.2318, 0.8211], ["P", 0.2362, 0.2506, 0.934], ["O", 0.9197, 0.3627, 0.2723], ["O", 0.4886, 0.5206, 0.6339], ["O", 0.2672, 0.748, 0.8125], ["Si", 0.7076, 0.588, 0.1724], ["P", 0.0115, 0.7708, 0.9768], ["O", 0.1241, 0.0304, 0.1614], ["P", 0.7859, 0.6715, 0.6004], ["P", 0.7829, 0.1889, 0.9163], ["P", 0.796, 0.9855, 0.7274], ["P", 0.9165, 0.7143, 0.4172], ["P", 0.0736, 0.4106, 0.6787], ["O", 0.8794, 0.7165, 0.6775], ["N", 0.7089, 0.5292, 0.0426], ["O", 0.3391, 0.6626, 0.6384], ["P", 0.2209, 0.3888, 0.4871], ["O", 0.9089, 0.2435, 0.4388], ["P", 0.4713, 0.4951, 0.7624], ["O", 0.7027, 0.6891, 0.8799], ["O", 0.6201, 0.5376, 0.2543], ["Si", 0.0026, 0.0795, 0.157], ["Si", 0.7994, 0.9806, 0.0638], ["O", 0.479, 0.9834, 0.3398], ["N", 0.1141, 0.8148, 0.9246], ["O", 0.0468, 0.5102, 0.209], ["O", 0.637, 0.1025, 0.2727], ["O", 0.6974, 0.7282, 0.1824], ["Si", 0.7941, 0.4171, 0.9998], ["P", 0.1639, 0.8297, 0.8021], ["N", 0.2595, 0.1871, 0.8228], ["N", 0.7242, 0.0285, 0.6298], ["N", 0.4403, 0.6173, 0.8224], ["O", 0.8236, 0.0729, 0.818], ["Si", 0.5309, 0.5888, 0.3415], ["Si", 0.969, 0.8156, 0.6511], ["N", 0.556, 0.8839, 0.5532], ["O", 0.149, 0.3493, 0.5833], ["O", 0.6642, 0.8947, 0.3616], ["N", 0.4661, 0.2703, 0.1491], ["N", 0.5193, 0.3282, 0.1071], ["N", 0.2256, 0.6265, 0.2961], ["O", 0.7469, 0.09, 0.9969], ["P", 0.6017, 0.016, 0.5969], ["O", 0.7458, 0.8771, 0.7823], ["O", 0.1334, 0.4856, 0.7531], ["O", 0.1452, 0.9123, 0.5068], ["O", 0.2366, 0.2011, 0.2446], ["O", 0.7632, 0.9444, 0.1852], ["O", 0.7473, 0.3772, 0.3917], ["N", 0.5992, 0.474, 0.8172], ["O", 0.7402, 0.7847, 0.5456], ["Si", 0.7827, 0.7948, 0.884], ["Si", 0.7518, 0.8309, 0.2573], ["O", 0.8384, 0.549, 0.2123], ["O", 0.0484, 0.8871, 0.3225], ["Si", 0.4013, 0.5676, 0.5371], ["N", 0.7856, 0.4544, 0.865], ["O", 0.0586, 0.1083, 0.7862], ["P", 0.3269, 0.6986, 0.3313], ["O", 0.1348, 0.4413, 0.4018], ["O", 0.3351, 0.0171, 0.1854], ["N", 0.3167, 0.8296, 0.3146], ["O", 0.4081, 0.3921, 0.7742], ["N", 0.8485, 0.6201, 0.4927], ["N", 0.9705, 0.8106, 0.5055], ["O", 0.7021, 0.2415, 0.8305], ["O", 0.0109, 0.2123, 0.1191], ["N", 0.8525, 0.7738, 0.3255], ["P", 0.933, 0.4637, 0.1893], ["Si", 0.9824, 0.1367, 0.3921], ["Si", 0.2456, 0.9982, 0.5296], ["Si", 0.4508, 0.9152, 0.6436], ["N", 0.0077, 0.6093, 0.3956], ["O", 0.9781, 0.0274, 0.4726], ["P", 0.0385, 0.9086, 0.4403], ["Si", 0.119, 0.56, 0.3229], ["O", 0.9127, 0.7624, 0.8857], ["P", 0.5915, 0.0314, 0.3552], ["O", 0.2387, 0.148, 0.0266], ["P", 0.8642, 0.3627, 0.396], ["O", 0.2894, 0.3496, 0.9831], ["N", 0.5058, 0.0436, 0.6758], ["O", 0.4373, 0.8214, 0.7407], ["P", 0.2301, 0.1831, 0.3703], ["Si", 0.6831, 0.5551, 0.9005], ["O", 0.9931, 0.4833, 0.6002], ["P", 0.7022, 0.3842, 0.7698], ["O", 0.4319, 0.6467, 0.2683], ["N", 0.913, 0.2286, 0.909], ["O", 0.3391, 0.9153, 0.5742], ["O", 0.2936, 0.4823, 0.529], ["O", 0.2127, 0.9525, 0.7976], ["O", 0.3623, 0.6783, 0.4547], ["O", 0.5973, 0.692, 0.4068], ["Si", 0.2363, 0.0988, 0.1463], ["O", 0.9078, 0.9388, 0.6859], ["O", 0.7595, 0.285, 0.0163], ["O", 0.7681, 0.868, 0.9947], ["Si", 0.349, 0.9607, 0.3067], ["N", 0.2785, 0.0556, 0.4021], ["Si", 0.1925, 0.0882, 0.7583], ["P", 0.3743, 0.7047, 0.7522], ["N", 0.9239, 0.416, 0.0641], ["N", 0.0009, 0.3091, 0.7192], ["O", 0.7114, 0.5975, 0.6545], ["Si", 0.9456, 0.5124, 0.4813], ["O", 0.9418, 0.0964, 0.2727], ["N", 0.2827, 0.2829, 0.4371], ["N", 0.0884, 0.7988, 0.7051], ["O", 0.6033, 0.0791, 0.4752], ["Si", 0.9922, 0.2904, 0.0145]]}, "run_times": ["r²SCAN and HSE06 on the channel's crystal in our DFT code (4 atoms): 11 s on 16 vCPUs (Intel Xeon).", "melt, quench and vibrations of the glass with PET-MAD, 6 runs (118 atoms): 1,378 to 2,872 s each on 4 vCPUs (AMD EPYC, Intel Xeon).", "r²SCAN relaxation of the glass in our DFT code, 5 runs (118 atoms): 249 to 3,296 s each on 16 vCPUs (Intel Xeon).", "levels of the glass in our DFT code, once with HSE06 and twice with dielectric-dependent PBE0, 5 runs (118 atoms): 300 to 547 s each on 16 vCPUs (Intel Xeon).", "r²SCAN relaxation of the glass in our DFT code, with no result: 556 s on 16 vCPUs (Intel Xeon).", "melt and quench of the insulator on the channel with PET-MAD, 10 runs (300 atoms): 819 to 1,888 s each on 16 vCPUs (AMD EPYC, Intel Xeon).", "r²SCAN relaxation of the stack in our DFT code, 10 runs (390 atoms): 415 to 1,320 s each on 16 vCPUs (Intel Xeon)."]}